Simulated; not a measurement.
{"material": "Pd(001) on Ta₂O₅(111) (B-type pentoxide structure)", "family": "metal films on oxides and halides", "design": {"metal": "Pd(001)", "substrate": "Ta2O5(111)"}, "interface": "Pd(001) on Ta₂O₅(111) (B-type pentoxide structure)", "metal_structure": "fcc", "model": "A clean film on a clean face, at 0 K. It is strained to a common cell with at least six of its atoms to a layer, and never to a smaller one or a multiple of that, even where the two lattices match, so it usually meets the face at many different sites. The work of adhesion is the work to part them, or twice the metal's surface energy if that is less. The contact angle follows from it by the Young–Dupré equation.", "method": "r²SCAN+rVV10 with PAW at 450 eV, in the DFT code. The learned potential PET-MAD searched for the face's reconstruction and the film's placing, and DFT relaxed the lowest that it found, with the ceramic's lower half held and the film's outer layers rigid. There is no dipole correction. Each material's crystal and surface energy, and an insulator's band edges, were calculated once beforehand, and aren't among this design's timed runs.", "check_against_measurements": {"summary": "The work of adhesion was compared with published wetting, mostly read at second hand (Harding 1970, Ogino 1973, Li 1992, Gladkikh 2015, and others). Nearly all is of liquid drops, whose works were divided by 0.78, the median ratio of the liquids' measured tensions to the calculated surface energies. On 46 pairs, changes were 0.73 J/m² off, against 0.84 for predicting none, but changes of substrate alone were no better than predicting none, and Fe, Co and Ni on silica came out about 1 J/m² too low. So the least change is supported only for a change of metal. A single contact angle, fitted to all pairs, does better, at 0.60. Pairs that reacted in the laboratory were left out, though some are allowed here, such as Ti on MgO. The angle was not scored, and the height and the barrier are unchecked. Three pairs that were found later, on Y₂O₃ and BaTiO₃, were missed by 0.4 to 0.6 J/m², and leave those figures nearly as they are. Only 16 of the listed crystals were compared, so the rest are unchecked, as are films of Sb, Bi and compounds.", "properties": {"work of adhesion": {"bar": "missed, with an error in a change of 0.73 J/m² where at most 0.45 was allowed, and 73% of signs right where 80% were needed", "least_change_taken_as_resolved": "0.8 J/m²"}}, "failed": {"a work of adhesion's change between two substrates": "an error in a change of 0.68 J/m², against a bar of 0.45 and 0.60 for predicting no change"}}, "warnings": ["There is no Hubbard U, and no spin unless the metal is a magnet, so electrons that pass to the oxide's cations are poorly described."], "work_of_adhesion_J_per_m2": 1.14, "work_to_part_J_per_m2": 1.14, "work_to_part_before_sides_relax_J_per_m2": 1.73, "work_to_part_by_PET_MAD_J_per_m2": 0.68, "given_back_as_sides_relax_J_per_m2": {"film": 0.05, "ceramic": 0.54}, "contact_angle_degrees": 117, "metal_surface_energy_J_per_m2": 2.1, "ceramic_surface_energy_mean_of_both_faces_J_per_m2": 1.17, "first_layer_above_highest_ceramic_atom_angstrom": 1.69, "first_layer_to_nearest_ceramic_atom": {"Pd–O": {"least_angstrom": 2.12, "mean_angstrom": 2.49, "film_atoms": 13, "film_atoms_near_the_least": 8, "near_means_within_angstrom": 0.35}, "Pd–Ta": {"least_angstrom": 2.63, "mean_angstrom": 3.19, "film_atoms": 13, "film_atoms_near_the_least": 5, "near_means_within_angstrom": 0.35}}, "in_the_top_angstrom_of_a_cell_of_the_bare_face": "5 O and 2 Ta", "area_angstrom2": 100.1, "film_principal_strains": [0.0573, -0.0379], "angle_as_laid_between_film_shortest_in_plane_bond_and_face_shortest_repeat_degrees": 12.3, "k_mesh": [3, 3, 1], "electron_barrier_with_HSE06_edges_eV": 1.58, "ceramic_HSE06_gap_on_its_mesh_eV": 4.79, "barrier_range_over_the_middle_atoms_eV": 0.49, "barrier_definition": "The bulk's HSE06 conduction edge, lined up on the electrostatic potential at the slab's middle atoms, less the slab's r²SCAN+rVV10 Fermi level. The range is the span of those atoms' line-ups. That span is between single sites of a thin, relaxed slab, and isn't the mean's error. In 173 test designs the innermost atoms alone moved the mean by at most about 0.25 eV.", "bulk_HSE06_and_r2SCAN_edges_seconds_on_16_CPUs": 100, "crystals": ["Ta₂O₅ is indexed in C2/c, with a = 12.782 Å, b = 4.846 Å, c = 5.512 Å, β = 104.2°, as DFT relaxed it. It started from the Crystallography Open Database's entry 1528678, of Nb2O5, which PET-MAD relaxed first."], "structure_relaxed_by_PET_MAD": {"cell_angstrom": [[6.382, 7.325, 0.0], [-7.287, 7.325, 0.0], [0.0, 0.0, 27.993]], "elements": ["O", "O", "O", "O", "O", "O", "Ta", "Ta", "O", "O", "Ta", "Ta", "O", "O", "O", "O", "Ta", "Ta", "O", "O", "Ta", "Ta", "O", "O", "O", "O", "O", "O", "O", "O", "O", "O", "O", "O", "Ta", "Ta", "O", "O", "Ta", "Ta", "O", "O", "O", "O", "Ta", "Ta", "O", "O", "Ta", "Ta", "O", "O", "O", "O", "O", "O", "O", "O", "O", "O", "O", "O", "Ta", "Ta", "O", "O", "Ta", "Ta", "O", "O", "O", "O", "Ta", "Ta", "O", "O", "Ta", "Ta", "O", "O", "O", "O", "O", "O", "Pd", "Pd", "Pd", "Pd", "Pd", "Pd", "Pd", "Pd", "Pd", "Pd", "Pd", "Pd", "Pd", "Pd", "Pd", "Pd", "Pd", "Pd", "Pd", "Pd", "Pd", "Pd", "Pd", "Pd", "Pd", "Pd", "Pd", "Pd", "Pd", "Pd", "Pd", "Pd", "Pd", "Pd", "Pd", "Pd", "Pd", "Pd", "Pd", "Pd", "Pd", "Pd", "Pd", "Pd", "Pd", "Pd", "Pd", "Pd", "Pd", "Pd", "Pd", "Pd"], "positions_angstrom": [[-4.645, 8.37, 5.5], [2.19, 8.37, 5.5], [0.061, 6.979, 5.936], [-6.774, 6.979, 5.936], [0.587, 2.85, 6.247], [0.134, 10.175, 6.247], [-4.797, 9.995, 6.421], [2.038, 9.995, 6.421], [-2.813, 10.106, 6.409], [-2.36, 2.781, 6.409], [2.071, 6.576, 6.381], [-4.764, 6.576, 6.381], [2.413, 4.797, 5.952], [-4.421, 4.797, 5.952], [-1.481, 12.278, 7.202], [-1.029, 4.953, 7.202], [-1.327, 10.454, 7.468], [-0.874, 3.128, 7.468], [3.934, 6.97, 7.013], [-2.901, 6.97, 7.013], [5.79, 6.835, 7.433], [-1.045, 6.835, 7.433], [1.188, 6.394, 7.989], [-5.647, 6.394, 7.989], [-4.906, 9.376, 8.139], [1.929, 9.376, 8.139], [-0.65, 8.605, 8.318], [-0.198, 1.28, 8.318], [0.588, 3.772, 9.036], [0.135, 11.097, 9.036], [-2.442, 10.436, 9.109], [-1.99, 3.111, 9.109], [-1.509, 13.452, 9.492], [-1.056, 6.126, 9.492], [1.007, 5.528, 9.813], [0.554, 12.854, 9.813], [2.915, 5.445, 9.83], [-3.92, 5.445, 9.83], [1.219, 1.891, 9.84], [0.767, 9.217, 9.84], [-5.733, 7.46, 10.263], [1.102, 7.46, 10.263], [-2.856, 8.036, 10.404], [3.978, 8.036, 10.404], [4.339, 6.28, 10.8], [-2.497, 6.271, 10.799], [-4.658, 10.006, 10.844], [2.185, 10.011, 10.84], [-2.736, 9.97, 10.825], [-2.267, 2.646, 10.823], [-0.732, 9.421, 11.127], [-0.261, 2.089, 11.132], [0.668, 5.045, 11.585], [0.192, 12.322, 11.552], [-2.375, 11.72, 11.664], [-1.888, 4.387, 11.661], [5.708, 6.881, 12.314], [-1.17, 6.854, 12.333], [3.097, 6.299, 12.422], [-3.74, 6.134, 12.42], [-2.782, 9.139, 12.947], [4.08, 9.144, 12.865], [-0.794, 8.601, 13.206], [-0.29, 1.265, 13.231], [-5.646, 8.557, 13.298], [1.15, 8.542, 13.087], [-0.933, 12.302, 13.17], [-0.468, 4.989, 13.189], [-0.222, 3.203, 13.606], [-0.672, 10.529, 13.655], [-4.568, 11.047, 13.91], [2.259, 10.963, 14.242], [-4.2, 9.237, 14.224], [2.61, 9.124, 14.027], [0.922, 5.69, 14.294], [0.478, 13.048, 14.173], [2.94, 5.637, 14.109], [-3.927, 5.624, 14.146], [-2.448, 12.648, 14.344], [-1.997, 5.273, 14.403], [-0.904, 8.066, 14.922], [5.773, 8.111, 14.949], [-3.776, 7.402, 14.943], [2.97, 7.467, 14.962], [5.443, 9.432, 16.64], [0.893, 5.227, 16.571], [-1.717, 4.829, 16.582], [2.843, 8.904, 16.685], [0.285, 8.299, 16.685], [-2.343, 7.717, 16.724], [-5.043, 7.069, 16.72], [2.065, 11.632, 16.684], [-0.524, 11.036, 16.706], [-3.094, 10.4, 16.598], [1.662, 2.492, 16.61], [-1.245, 13.83, 16.661], [3.478, 5.848, 16.792], [0.654, 0.884, 18.615], [2.539, 4.215, 18.622], [-0.05, 3.714, 18.588], [4.445, 7.672, 18.618], [1.839, 7.072, 18.588], [-0.728, 6.49, 18.592], [-3.322, 5.952, 18.619], [3.762, 10.491, 18.603], [1.162, 9.891, 18.636], [-1.434, 9.344, 18.641], [-4.027, 8.771, 18.625], [0.449, 12.729, 18.621], [-2.136, 12.146, 18.623], [5.396, 9.335, 20.547], [0.909, 5.391, 20.547], [-1.685, 4.827, 20.547], [2.803, 8.772, 20.547], [0.209, 8.208, 20.547], [-2.385, 7.645, 20.547], [-4.979, 7.081, 20.547], [2.103, 11.589, 20.547], [-0.491, 11.026, 20.547], [-3.085, 10.462, 20.547], [1.609, 2.574, 20.547], [-1.191, 13.843, 20.547], [3.502, 5.954, 20.547], [0.662, 0.883, 22.493], [2.556, 4.264, 22.493], [-0.038, 3.7, 22.493], [4.45, 7.645, 22.493], [1.856, 7.081, 22.493], [-0.738, 6.518, 22.493], [-3.332, 5.954, 22.493], [3.75, 10.462, 22.493], [1.156, 9.899, 22.493], [-1.438, 9.335, 22.493], [-4.032, 8.772, 22.493], [0.456, 12.716, 22.493], [-2.138, 12.153, 22.493]]}, "structure_relaxed_by_DFT": {"cell_angstrom": [[6.382, 7.325, 0.0], [-7.287, 7.325, 0.0], [0.0, 0.0, 27.993]], "elements": ["O", "O", "O", "O", "O", "O", "Ta", "Ta", "O", "O", "Ta", "Ta", "O", "O", "O", "O", "Ta", "Ta", "O", "O", "Ta", "Ta", "O", "O", "O", "O", "O", "O", "O", "O", "O", "O", "O", "O", "Ta", "Ta", "O", "O", "Ta", "Ta", "O", "O", "O", "O", "Ta", "Ta", "O", "O", "Ta", "Ta", "O", "O", "O", "O", "O", "O", "O", "O", "O", "O", "O", "O", "Ta", "Ta", "O", "O", "Ta", "Ta", "O", "O", "O", "O", "Ta", "Ta", "O", "O", "Ta", "Ta", "O", "O", "O", "O", "O", "O", "Pd", "Pd", "Pd", "Pd", "Pd", "Pd", "Pd", "Pd", "Pd", "Pd", "Pd", "Pd", "Pd", "Pd", "Pd", "Pd", "Pd", "Pd", "Pd", "Pd", "Pd", "Pd", "Pd", "Pd", "Pd", "Pd", "Pd", "Pd", "Pd", "Pd", "Pd", "Pd", "Pd", "Pd", "Pd", "Pd", "Pd", "Pd", "Pd", "Pd", "Pd", "Pd", "Pd", "Pd", "Pd", "Pd", "Pd", "Pd", "Pd", "Pd", "Pd", "Pd"], "positions_angstrom": [[-4.645, 8.37, 5.5], [2.19, 8.37, 5.5], [0.061, 6.979, 5.936], [-6.774, 6.979, 5.936], [0.587, 2.85, 6.247], [0.134, 10.175, 6.247], [-4.797, 9.995, 6.421], [2.038, 9.995, 6.421], [-2.813, 10.106, 6.409], [-2.36, 2.781, 6.409], [2.071, 6.576, 6.381], [-4.764, 6.576, 6.381], [2.413, 4.797, 5.952], [-4.421, 4.797, 5.952], [-1.481, 12.278, 7.202], [-1.029, 4.953, 7.202], [-1.327, 10.454, 7.468], [-0.874, 3.128, 7.468], [3.934, 6.97, 7.013], [-2.901, 6.97, 7.013], [5.79, 6.835, 7.433], [-1.045, 6.835, 7.433], [1.188, 6.394, 7.989], [-5.647, 6.394, 7.989], [-4.906, 9.376, 8.139], [1.929, 9.376, 8.139], [-0.65, 8.605, 8.318], [-0.198, 1.28, 8.318], [0.588, 3.772, 9.036], [0.135, 11.097, 9.036], [-2.442, 10.436, 9.109], [-1.99, 3.111, 9.109], [-1.509, 13.452, 9.492], [-1.056, 6.126, 9.492], [1.007, 5.528, 9.813], [0.554, 12.854, 9.813], [2.915, 5.445, 9.83], [-3.92, 5.445, 9.83], [1.219, 1.891, 9.84], [0.767, 9.217, 9.84], [-5.733, 7.46, 10.263], [1.102, 7.46, 10.263], [-2.856, 8.036, 10.404], [3.978, 8.036, 10.404], [4.332, 6.283, 10.818], [-2.502, 6.272, 10.811], [-4.663, 10.016, 10.837], [2.182, 10.02, 10.838], [-2.741, 9.97, 10.836], [-2.269, 2.646, 10.832], [-0.729, 9.433, 11.107], [-0.258, 2.098, 11.113], [0.669, 5.054, 11.575], [0.199, 12.32, 11.546], [-2.367, 11.724, 11.649], [-1.886, 4.391, 11.645], [5.718, 6.882, 12.287], [-1.165, 6.86, 12.308], [3.104, 6.322, 12.415], [-3.741, 6.145, 12.397], [-2.77, 9.168, 12.92], [4.086, 9.165, 12.846], [-0.803, 8.605, 13.191], [-0.28, 1.264, 13.218], [-5.651, 8.556, 13.292], [1.137, 8.556, 13.057], [-0.925, 12.308, 13.167], [-0.465, 4.994, 13.189], [-0.214, 3.209, 13.581], [-0.658, 10.538, 13.654], [-4.593, 11.071, 13.797], [2.242, 10.987, 14.222], [-4.211, 9.284, 14.226], [2.596, 9.148, 14.001], [0.917, 5.715, 14.272], [0.474, 13.087, 14.146], [2.937, 5.636, 14.107], [-3.931, 5.644, 14.138], [-2.446, 12.654, 14.305], [-1.997, 5.28, 14.364], [-0.913, 8.027, 14.884], [5.758, 8.084, 14.912], [-3.749, 7.432, 14.872], [2.969, 7.485, 14.906], [5.432, 9.395, 16.605], [0.927, 5.2, 16.51], [-1.691, 4.772, 16.528], [2.812, 8.902, 16.615], [0.257, 8.278, 16.635], [-2.366, 7.723, 16.668], [-5.034, 7.05, 16.654], [2.077, 11.613, 16.611], [-0.511, 11.011, 16.631], [-3.086, 10.397, 16.515], [1.66, 2.475, 16.536], [-1.213, 13.773, 16.588], [3.505, 5.82, 16.733], [0.654, 0.851, 18.532], [2.55, 4.192, 18.548], [-0.037, 3.699, 18.521], [4.445, 7.645, 18.53], [1.838, 7.06, 18.506], [-0.723, 6.463, 18.497], [-3.317, 5.93, 18.535], [3.763, 10.478, 18.539], [1.162, 9.885, 18.564], [-1.43, 9.328, 18.566], [-4.028, 8.758, 18.55], [0.449, 12.711, 18.549], [-2.128, 12.099, 18.554], [5.399, 9.316, 20.441], [0.911, 5.372, 20.441], [-1.683, 4.808, 20.441], [2.805, 8.753, 20.441], [0.211, 8.19, 20.441], [-2.383, 7.626, 20.441], [-4.977, 7.062, 20.441], [2.105, 11.57, 20.441], [-0.489, 11.007, 20.441], [-3.083, 10.443, 20.441], [1.611, 2.555, 20.441], [-1.189, 13.824, 20.441], [3.505, 5.936, 20.441], [0.664, 0.864, 22.387], [2.558, 4.245, 22.387], [-0.036, 3.682, 22.387], [4.452, 7.626, 22.387], [1.858, 7.062, 22.387], [-0.736, 6.499, 22.387], [-3.33, 5.936, 22.387], [3.752, 10.443, 22.387], [1.158, 9.88, 22.387], [-1.436, 9.316, 22.387], [-4.03, 8.753, 22.387], [0.458, 12.697, 22.387], [-2.136, 12.134, 22.387]]}, "notes_on_the_results": {"warnings": ["Relaxed from where they part, the two sides would give 1.22 J/m². The work to part is less, since a side lies lower when it's relaxed as it was first made."]}, "run_times": ["search of a film's placings with PET-MAD (136 atoms): 212 s on 16 vCPUs (AMD EPYC).", "r²SCAN+rVV10 relaxation of a slab, 5 runs (52 to 136 atoms): 100 to 524 s each on 16 vCPUs (AMD EPYC, Intel Xeon).", "r²SCAN+rVV10 levels of a slab (136 atoms): 162 s on 16 vCPUs (AMD EPYC)."]}